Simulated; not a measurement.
{"formula": "Ba2IrGa7", "space_group": "P-4m2", "property": "Bader charges", "method": {"name": "r²SCAN, with Bader's analysis of the density", "program": "our DFT code", "known_error": "In our tests on over 100 crystals, our DFT code's and VASP's mean charges of an element differed by 0.01 e in the median, and by about 0.3 e at most, in perchlorates, where our DFT code's match a calculation with all the electrons."}, "notes": ["Sites are numbered by element in the order of the structure's list, and are given only where an element's atoms differ by 0.05 e or more.", "A Bader charge is not an oxidation state: in a salt it's usually smaller, and in an alloy it also counts how the atoms share the space.", "Our own script averages the atoms' charges, and gives any maximum of the density on a bond between two like atoms of a non-metal or metalloid to those atoms.", "Electrons between the atoms, as in an electride, count as an atom's unless the density has a maximum there.", "The values leave out spin–orbit coupling."], "structure": {"cell": {"a": 4.525, "c": 10.637}, "sites": [["Ba", "2g", 0, 0.5, 0.244], ["Ir", "1a", 0, 0, 0], ["Ga", "1b", 0.5, 0.5, 0], ["Ga", "1c", 0.5, 0.5, 0.5], ["Ga", "1d", 0, 0, 0.5], ["Ga", "2g", 0, 0.5, 0.632], ["Ga", "2g", 0, 0.5, 0.8865]], "relaxed_in": "r²SCAN", "starting_structure": "a calculated one from the Alexandria database"}, "values": {"mean_charges_e": {"Ba": 1.22, "Ir": -1.15, "Ga": -0.18}, "charges_of_unlike_sites_e": {"Ga1": -0.11, "Ga2": -0.22, "Ga3": -0.22, "Ga4": -0.39, "Ga5": 0.02}, "mean_basin_volumes_Å3": {"Ba": 25.4, "Ir": 25.7, "Ga": 20.2}}, "ground_state": {"method": "r²SCAN", "program": "our DFT code", "energy_above_hull_meV_per_atom": 89, "magnetic_order": "none"}, "run_times": {"this_property": ["Our DFT code, r²SCAN single point with Bader charges (10 atoms, 384 k-points): 40 s on 4 vCPUs (AMD EPYC)."]}}